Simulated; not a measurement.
{"formula": "TiN", "space_group": "Fm-3m", "property": "the optical frequencies, with the atoms that move in each", "method": {"name": "lattice dynamics at Γ, starting from the crystal as relaxed in OFR2", "program": "VASP 6.6.1", "run_in": "OFR2", "as_run": ["VASP calculated the vibrations at Γ from displacements in OFR2, for the relaxed crystal."], "in_general": "The harmonic frequencies at the zone centre of the primitive cell are calculated in the ground state's own method and magnetic order, for a metal or an insulator. They leave out the longitudinal shift, anharmonicity and the rest of the zone, so they can't show that a crystal is stable. Against 15 or more crystals' measurements, r²SCAN's and HSE06's highest frequency was typically 2 or 3% off, more if soft. Our DFT code gives the force constants, or VASP the forces on displaced atoms, from which our own scripts take them. The scripts impose the crystal's symmetry and the acoustic sum rule, and find the modes."}, "notes": ["VASP calculated the vibrations at Γ from displacements in OFR2, for the relaxed crystal."], "values": {"lowest_optical_vibration_at_Γ_in_cm⁻¹": 532, "highest_vibration_at_Γ_without_the_longitudinal_shift_in_cm⁻¹": 532}, "structure": {"cell": {"a": 4.218}, "sites": [["Ti", "4a", 0, 0, 0], ["N", "4b", 0.5, 0.5, 0.5]], "relaxed_in": "OFR2", "starting_structure": "a measured one from the Crystallography Open Database"}, "notes_on_the_results": {"notes": ["Optical vibrations at Γ in cm⁻¹: 532 (×3). Its kinetic energy is 77% N and 23% Ti.", "Each element's frequency in cm⁻¹, if one of its atoms moved in every primitive cell, all in step, with the other atoms held, as a root mean square over sites and directions: Ti 253 and N 468. That leaves out the forces between an atom and its own copies, the nearest 3.0 Å away, so an atom that moved alone could be far faster. The root mean square of all the frequencies at Γ, with the three acoustic ones as zero, is 376 cm⁻¹."]}, "run_times": {"this_calculation": ["VASP, OFR2 forces in one displaced cell for Γ phonons, 2 runs (2 atoms, 22×22×22 k-mesh): 37 to 74 s each on 16 vCPUs."]}}